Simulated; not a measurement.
{"formula": "Ca2Co6P5", "space_group": "I4/mmm", "property": "surface energy and work function", "of": {"face": "(0 0 1)", "terminations": ["P, with 2 Co at 1.13 Å and P at 2.27 Å beneath it as cut", "Ca, with P at 1.30 Å, 2 Co at 2.43 Å and P at 3.71 Å beneath it as cut"]}, "method": {"name": "r²SCAN on a slab", "program": "dft", "known_error": "In our r²SCAN tests on four faces of Fe and Ni, work functions were 0.25 to 1.0 eV too low, and Fe's mean surface energy matched measurement; other magnets' are untested."}, "notes": ["The slab was started in the crystal's magnetic order, and no other was tried at the face.", "The surface stress is rough: in our test on one face of a metal, it went from 0.8 to 1.9 N/m with the mesh and the thickness.", "The moments are sizes, for each element's outermost atoms, however deep those lie. Each is within a sphere whose radius is about 0.4 of its atom's shortest bond, so a change in that bond at the face changes the value by that alone.", "The cut breaks 28.5 Ca–P (2.95 Å) bonds per nm², besides 7.1 P–P (2.60 Å) contacts, for the two new faces together.", "The slab's two sides differ, so its energy and stress are their means, and any pair of numbers is in the order of the terminations.", "The slab is bare and stoichiometric. A learned potential (PET-OMat) chose its cut and starting positions, from which r²SCAN relaxed it, with its middle held. A reconstruction may have been missed, and no other thickness was tried.", "The remaining notes are on the crystal's structure and ground state.", "r²SCAN puts the magnetic metals Cr, Fe and Co too low in energy beside many of their compounds, so one that has been made can seem unstable, most of all where that element is among its competing phases.", "r²SCAN can give a metal moments that are too large, or that the real one lacks, and can choose the wrong order."], "caution": "The crystal's structure or ground state is in some doubt; see the notes after the results.", "values": {"mean_surface_energy_J_per_m2": 1.06, "work_function_eV": [5.01, 2.6], "mean_tensile_surface_stress_averaged_over_directions_N_per_m": 3.1, "outer_atoms_move_out_from_slab_middle_A": [{"P": 0.29}, {"Ca": -0.09}], "moment_within_spheres_of_topmost_atoms_μB": [{"Co": 0.44}, {"Co": 0.04}], "their_moment_within_spheres_in_the_crystal_μB": [{"Co": 0.61}, {"Co": 0.03}]}, "structure": {"cell": {"a": 3.745, "c": 24.58}, "sites": [["Ca", "4e", 0, 0, 0.1508], ["Co", "4d", 0, 0.5, 0.25], ["Co", "8g", 0, 0.5, 0.052], ["P", "2a", 0, 0, 0], ["P", "4e", 0, 0, 0.2962], ["P", "4e", 0, 0, 0.402]], "relaxed_in": "r²SCAN", "starting_structure": "a calculated one from the Open Quantum Materials Database", "slab": {"atoms": 26, "thickness_A": 24.6, "surface_cell": {"a": 3.74, "b": 3.74, "gamma": 90.0}}}, "ground_state": {"method": "r²SCAN", "program": "dft", "energy_above_hull_meV_per_atom": 21, "magnetic_order": "antiferromagnetic", "kind_of_order_is_decided_in_this_method": false}, "notes_on_the_results": {"notes": ["Another cut of this face gives 1.04 J/m², as the mean of its two sides.", "The remaining notes are on the crystal's structure and ground state.", "The magnetic order is undecided, since the lowest states are too close to rank with confidence."]}, "run_times": {"this_property": ["The learned potential PET-OMat, first guess at the structure, which DFT may not use (26 atoms): 13 s on 4 vCPUs (AMD EPYC).", "The learned potential PET-OMat, screening and relaxations of candidate slabs, 5 runs: from 10 s (at most 96 atoms) to 2.1 min (at most 96 atoms, 4 faces) on 16 vCPUs, summing to 7.8 min.", "r²SCAN relaxation in a fixed cell, 6 runs (spin-polarised, cell with vacuum): from 2.9 min (26 atoms, 100 k-points, 8 steps) to 19 min (78 atoms, 20 k-points, 7 steps) on 16 vCPUs (Intel Xeon), summing to 64 min.", "r²SCAN single point, 10 runs (spin-polarised): from 2.6 min (26 atoms, 675 k-points) to 17 min (52 atoms, 121 k-points, cell with vacuum) on 16 vCPUs, summing to 65 min.", "Together these used 36 vCPU-hours.", "These runs were for 6 cuts of its faces together."]}}